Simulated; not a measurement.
{"formula": "Cu12Ga3Al", "space_group": "P4/mmm", "property": "relaxed structure and formation energy", "method": {"name": "r²SCAN", "program": "dft", "known_error": "On alloys and other crystals with few anions or none in our tests, it missed measured formation enthalpies by 0.05 eV per atom and volumes by 1.5% on average. Its competing phases and elements may have used any of our builds. Put on one zero, their energies agreed within 0.13 meV per atom in nine of ten, but about one magnetic run in fifty ended in another state."}, "notes": ["A learned potential took the relaxation's first steps, and DFT finished it. No distortion of lower symmetry was looked for, except any that an order of spins or orbitals brings, so the crystal may be unstable against one.", "The hull is built from a list of measured and predicted phases of these elements, in the same method. Most of those were relaxed by a learned potential and then loosely by DFT, which in a few left the potential's cell as it was.", "In our tests the cohesive energies of 22 transition metals missed by 0.4 eV per atom on average, and a compound carries its elements' errors in proportion.", "The states at the Fermi level are averaged over about 0.1 eV.", "A label such as Cu1 counts that element's sites, in the structure's order.", "The formation energy is relative to fcc Cu, α-Ga and fcc Al.", "Our list of phases has no other structure of this formula, so none was compared."], "structure": {"cell": {"a": 3.654, "c": 14.526}, "sites": [["Cu", "1a", 0, 0, 0], ["Cu", "1b", 0, 0, 0.5], ["Cu", "2g", 0, 0, 0.2498], ["Cu", "4i", 0, 0.5, 0.1251], ["Cu", "4i", 0, 0.5, 0.3755], ["Ga", "1c", 0.5, 0.5, 0], ["Ga", "2h", 0.5, 0.5, 0.2504], ["Al", "1d", 0.5, 0.5, 0.5]], "relaxed_in": "r²SCAN", "before_relaxation": {"source": "a calculated one from the Alexandria database", "space_group": "P4/mmm", "cell": {"a": 3.682, "c": 14.864}, "sites": [["Cu", "1a", 0, 0, 0], ["Cu", "1b", 0, 0, 0.5], ["Cu", "2g", 0, 0, 0.2502], ["Cu", "4i", 0, 0.5, 0.1253], ["Cu", "4i", 0, 0.5, 0.3761], ["Ga", "1c", 0.5, 0.5, 0], ["Ga", "2h", 0.5, 0.5, 0.2507], ["Al", "1d", 0.5, 0.5, 0.5]]}}, "values": {"formation_energy_eV_per_atom": -0.119, "energy_above_hull_meV_per_atom": 10, "cohesive_energy_eV_per_atom": 3.8, "band_gap_eV": 0.0, "states_at_fermi_level_per_eV_per_atom": 0.27, "unenhanced_sommerfeld_coefficient_mJ_per_K2_per_mol_of_atoms": 0.65, "density_g_per_cm3": 8.55, "volume_Å3_per_atom": 12.12, "magnetic_order": "none", "dimensions_of_bonding": 3, "is_polar": false, "nearest_neighbours_Å": {"Cu–Al": 2.57, "Cu–Cu": 2.57, "Cu–Ga": 2.58}, "neighbours": {"Cu1, Cu3 and Cu4": "8 Cu at 2.57 to 2.58 Å and 4 Ga at 2.58 Å [cuboctahedron]", "Cu2": "8 Cu at 2.57 Å and 4 Al at 2.58 Å [cuboctahedron]", "Cu5": "8 Cu (2 at 2.57 and 6 at 2.58 Å), 2 Al at 2.57 Å and 2 Ga at 2.58 Å [cuboctahedron]", "Ga1 and Ga2": "12 Cu at 2.58 Å [cuboctahedron]", "Al": "12 Cu (8 at 2.57 and 4 at 2.58 Å) [cuboctahedron]"}, "shortest_distances_of_other_pairs_Å": {"Ga–Al": 3.63, "Ga–Ga": 3.64, "Al–Al": 3.65}, "lowest_mixture_of_other_formulas": [{"formula": "Cu3Ga", "space_group": "P6_3/mmc", "share_of_atoms": 0.75, "formation_energy_eV_per_atom": -0.105, "structure_is_from": "the Materials Project"}, {"formula": "Cu3Al", "space_group": "Pmmn", "share_of_atoms": 0.25, "formation_energy_eV_per_atom": -0.199, "structure_is_from": "the Materials Project"}], "energy_above_that_mixture_meV_per_atom": 10}, "notes_on_the_results": {"notes": ["The relaxed crystal is itself among the listed phases, one from Alexandria.", "No lower state came from starting with parallel spins."]}, "run_times": {"relaxation_and_ground_state": ["The learned potential PET-MAD, first guess at the structure, which DFT may not use (16 atoms): 15 s on 4 vCPUs (AMD EPYC).", "r²SCAN single point, 4 runs (16 atoms): from 12 s (196 k-points, light settings) to 31 s (196 k-points, spin-polarised, light settings) on 4 vCPUs (Intel Xeon), summing to 91 s.", "r²SCAN single point (16 atoms, 1,176 k-points): 17 s on 16 vCPUs (AMD EPYC).", "r²SCAN relaxation, 2 runs (16 atoms): 13 s (196 k-points, 5 steps) and 39 s (1,176 k-points, 6 steps) on 16 vCPUs (Intel Xeon).", "r²SCAN single point with band energies (16 atoms, 256 k-points, bands at 130 k-points): 11 s on 16 vCPUs (AMD EPYC).", "Together these used 28 vCPU-minutes."]}}